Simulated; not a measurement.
{"material": "Be(0001) on LaAlO₃(10−14) (rhombohedral perovskite structure)", "family": "metal films on ceramics with which they would react", "design": {"metal": "Be(0001)", "substrate": "LaAlO3(10-14)"}, "interface": "Be(0001) on LaAlO₃(10−14) (rhombohedral perovskite structure)", "metal_structure": "hcp", "model": "A clean film on a clean face, at 0 K. It is strained to a common cell with at least six of its atoms to a layer, and never to a smaller one or a multiple of that, even where the two lattices match, so it usually meets the face at many different sites. The work of adhesion is the work to part them, or twice the metal's surface energy if that is less. The contact angle follows from it by the Young–Dupré equation.", "method": "r²SCAN+rVV10 with PAW at 450 eV, in the DFT code. The learned potential PET-MAD searched for the face's reconstruction and the film's placing, and DFT relaxed the lowest that it found, with the ceramic's lower half held and the film's outer layers rigid. There is no dipole correction. Each material's crystal and surface energy, and an insulator's band edges, were calculated once beforehand, and aren't among this design's timed runs.", "check_against_measurements": {"summary": "This method failed its check. On 45 pairs that would react, changes in the work of adhesion were 1.3 J/m² from those of liquid drops, mostly read at second hand, where 0.45 was allowed and predicting none gives 0.94. Under half of the large changes had the right sign. The drops' works were divided by 0.78, for temperature. A real drop lies on the products of its reaction, while this film lies on the unreacted crystal. The angle was not scored, and the height and any barrier are unchecked.", "properties": {}}, "known_limit": "The work to part is the strained film's, while the metal's surface energy is the unstrained one. The contact angle, the cap on the work of adhesion and any interface energy therefore mix the two, and may be biased where the strain changes the film's area by over 5%, as it does in this cell. The size of that bias wasn't calculated.", "work_of_adhesion_J_per_m2": 1.19, "work_to_part_J_per_m2": 1.19, "work_to_part_before_sides_relax_J_per_m2": 1.8, "work_to_part_by_PET_MAD_J_per_m2": 0.93, "given_back_as_sides_relax_J_per_m2": {"film": 0.5, "ceramic": 0.11}, "contact_angle_degrees": 114, "metal_surface_energy_J_per_m2": 1.99, "ceramic_surface_energy_mean_of_both_faces_J_per_m2": 1.85, "first_layer_above_highest_ceramic_atom_angstrom": 2.11, "first_layer_to_nearest_ceramic_atom": {"Be–O": {"least_angstrom": 1.58, "mean_angstrom": 2.77, "film_atoms": 20, "film_atoms_near_the_least": 4, "near_means_within_angstrom": 0.35}, "Be–La": {"least_angstrom": 3.18, "mean_angstrom": 3.67, "film_atoms": 20, "film_atoms_near_the_least": 8, "near_means_within_angstrom": 0.35}, "Be–Al": {"least_angstrom": 2.94, "mean_angstrom": 3.81, "film_atoms": 20, "film_atoms_near_the_least": 4, "near_means_within_angstrom": 0.35}}, "in_the_top_angstrom_of_a_cell_of_the_bare_face": "4 O and 2 La", "area_angstrom2": 81.0, "film_principal_strains": [-0.0339, -0.0525], "angle_as_laid_between_film_shortest_in_plane_bond_and_face_shortest_repeat_degrees": 0.0, "k_mesh": [4, 3, 1], "electron_barrier_with_HSE06_edges_eV": 1.53, "ceramic_HSE06_gap_on_its_mesh_eV": 5.29, "barrier_range_over_the_middle_atoms_eV": 0.27, "barrier_definition": "The bulk's HSE06 conduction edge, lined up on the electrostatic potential at the slab's middle atoms, less the slab's r²SCAN+rVV10 Fermi level. The range is the span of those atoms' line-ups. That span is between single sites of a thin, relaxed slab, and isn't the mean's error. In 173 test designs the innermost atoms alone moved the mean by at most about 0.25 eV.", "bulk_HSE06_and_r2SCAN_edges_seconds_on_16_CPUs": 36, "crystals": ["LaAlO₃ is indexed in R-3c, with a = 5.353 Å, c = 13.077 Å, as DFT relaxed it. It started from the Crystallography Open Database's entry 1521190, which PET-MAD relaxed first."], "structure_relaxed_by_PET_MAD": {"cell_angstrom": [[-6.174, -4.37, 0.0], [6.185, -8.739, 0.0], [0.0, 0.0, 28.797]], "elements": ["O", "O", "O", "O", "La", "La", "Al", "Al", "Al", "Al", "La", "La", "O", "O", "O", "O", "O", "O", "O", "O", "O", "O", "O", "O", "La", "La", "La", "La", "Al", "Al", "Al", "Al", "O", "O", "O", "O", "O", "O", "O", "O", "O", "O", "O", "O", "La", "La", "La", "La", "Al", "Al", "Al", "Al", "O", "O", "O", "O", "O", "O", "O", "O", "O", "O", "O", "O", "La", "La", "Al", "Al", "La", "La", "Al", "Al", "O", "O", "O", "O", "O", "O", "O", "O", "Be", "Be", "Be", "Be", "Be", "Be", "Be", "Be", "Be", "Be", "Be", "Be", "Be", "Be", "Be", "Be", "Be", "Be", "Be", "Be", "Be", "Be", "Be", "Be", "Be", "Be", "Be", "Be", "Be", "Be", "Be", "Be", "Be", "Be", "Be", "Be", "Be", "Be", "Be", "Be", "Be", "Be", "Be", "Be", "Be", "Be", "Be", "Be", "Be", "Be", "Be", "Be", "Be", "Be", "Be", "Be", "Be", "Be", "Be", "Be", "Be", "Be", "Be", "Be", "Be", "Be", "Be", "Be", "Be", "Be", "Be", "Be", "Be", "Be", "Be", "Be", "Be", "Be", "Be", "Be"], "positions_angstrom": [[-2.1, -3.542, 5.5], [0.993, -7.912, 5.5], [-4.033, -7.357, 5.5], [-0.94, -11.727, 5.5], [-3.088, -5.456, 6.442], [0.005, -9.826, 6.442], [-3.198, -8.553, 6.59], [-0.106, -12.923, 6.59], [0.142, -6.727, 6.59], [-2.95, -2.358, 6.59], [0.008, -3.283, 6.442], [3.1, -7.653, 6.442], [-4.602, -3.309, 6.476], [-1.509, -7.679, 6.476], [1.528, -5.425, 6.476], [4.621, -9.794, 6.476], [-0.852, -5.405, 7.612], [2.24, -9.774, 7.612], [0.799, -1.192, 7.612], [3.892, -5.561, 7.612], [-2.338, -3.126, 8.087], [0.755, -7.495, 8.087], [-3.719, -7.72, 8.087], [-0.627, -12.09, 8.087], [1.563, -5.452, 9.212], [4.655, -9.821, 9.212], [-1.523, -7.638, 9.212], [-4.616, -3.268, 9.212], [-1.523, -4.365, 9.183], [1.569, -8.734, 9.183], [-4.617, -6.54, 9.183], [-1.524, -10.909, 9.183], [0.078, -3.355, 9.175], [3.17, -7.725, 9.175], [-3.133, -5.365, 9.175], [-0.04, -9.735, 9.175], [0.663, -1.079, 10.459], [3.755, -5.448, 10.459], [-0.791, -5.57, 10.459], [2.301, -9.94, 10.459], [-2.165, -3.263, 10.608], [0.928, -7.633, 10.608], [-3.792, -7.511, 10.608], [-0.699, -11.88, 10.608], [-3.061, -5.44, 11.805], [0.032, -9.813, 11.836], [0.03, -3.262, 11.803], [3.119, -7.63, 11.835], [-3.048, -8.737, 11.886], [0.037, -13.096, 11.877], [0.027, -6.537, 11.878], [-3.073, -2.156, 11.886], [-4.548, -3.345, 11.904], [-1.444, -7.726, 11.905], [1.514, -5.363, 11.905], [4.6, -9.718, 11.907], [-0.866, -5.377, 12.996], [2.214, -9.73, 13.013], [0.823, -1.215, 12.994], [3.927, -5.604, 13.01], [-3.686, -7.733, 13.456], [-0.602, -12.088, 13.497], [-2.338, -3.094, 13.453], [0.766, -7.476, 13.493], [1.541, -5.408, 14.639], [4.703, -9.801, 14.639], [-1.459, -4.428, 14.399], [1.663, -8.84, 14.478], [-1.488, -7.599, 14.642], [-4.582, -3.304, 14.641], [-4.655, -6.46, 14.398], [-1.592, -10.788, 14.476], [0.069, -3.306, 14.441], [3.169, -7.682, 14.548], [-3.087, -5.394, 14.443], [0.003, -9.756, 14.549], [-5.451, -5.365, 15.591], [-2.464, -9.587, 15.576], [-0.688, -5.542, 15.591], [2.506, -10.062, 15.579], [-4.246, -16.777, 17.882], [-1.23, -14.614, 17.889], [0.945, -14.356, 17.112], [-3.027, -18.54, 17.828], [-2.134, -16.565, 17.751], [0.068, -16.366, 17.831], [2.227, -16.178, 17.751], [-1.805, -20.344, 17.89], [-0.837, -18.381, 17.115], [1.326, -18.102, 17.881], [3.506, -17.991, 17.094], [-0.553, -22.044, 17.843], [0.374, -20.106, 17.871], [2.502, -19.899, 17.875], [4.68, -19.669, 17.917], [0.636, -23.81, 17.876], [1.575, -21.83, 17.916], [3.772, -21.605, 17.846], [-0.28, -12.639, 17.872], [-3.414, -14.758, 17.094], [0.888, -13.153, 19.664], [-2.212, -15.352, 19.697], [-0.054, -15.124, 19.675], [2.115, -14.91, 19.655], [-3.13, -17.308, 19.682], [-0.977, -17.086, 19.657], [1.192, -16.868, 19.681], [3.342, -16.651, 19.697], [-1.9, -19.062, 19.675], [0.271, -18.828, 19.661], [2.428, -18.62, 19.7], [4.589, -18.389, 19.676], [-0.661, -20.805, 19.706], [1.5, -20.587, 19.713], [3.663, -20.371, 19.705], [5.824, -20.151, 19.714], [0.574, -22.554, 19.704], [2.749, -22.339, 19.673], [-1.285, -13.379, 19.706], [-4.371, -15.561, 19.701], [-4.284, -16.813, 21.512], [-1.197, -14.628, 21.512], [0.965, -14.41, 21.512], [-3.047, -18.561, 21.512], [-2.122, -16.595, 21.512], [0.04, -16.376, 21.512], [2.202, -16.158, 21.512], [-1.81, -20.309, 21.512], [-0.885, -18.343, 21.512], [1.277, -18.124, 21.512], [3.439, -17.906, 21.512], [-0.573, -22.057, 21.512], [0.352, -20.09, 21.512], [2.514, -19.872, 21.512], [4.676, -19.653, 21.512], [0.664, -23.804, 21.512], [1.589, -21.838, 21.512], [3.751, -21.62, 21.512], [-0.272, -12.662, 21.512], [-3.359, -14.847, 21.512], [0.861, -13.172, 23.297], [-2.226, -15.357, 23.297], [-0.064, -15.138, 23.297], [2.098, -14.92, 23.297], [-3.151, -17.323, 23.297], [-0.989, -17.104, 23.297], [1.173, -16.886, 23.297], [3.335, -16.668, 23.297], [-1.914, -19.071, 23.297], [0.248, -18.852, 23.297], [2.41, -18.634, 23.297], [4.572, -18.415, 23.297], [-0.677, -20.819, 23.297], [1.485, -20.6, 23.297], [3.647, -20.382, 23.297], [5.809, -20.163, 23.297], [0.56, -22.566, 23.297], [2.722, -22.348, 23.297], [-1.301, -13.39, 23.297], [-4.388, -15.575, 23.297]]}, "structure_relaxed_by_DFT": {"cell_angstrom": [[-6.174, -4.37, 0.0], [6.185, -8.739, 0.0], [0.0, 0.0, 28.797]], "elements": ["O", "O", "O", "O", "La", "La", "Al", "Al", "Al", "Al", "La", "La", "O", "O", "O", "O", "O", "O", "O", "O", "O", "O", "O", "O", "La", "La", "La", "La", "Al", "Al", "Al", "Al", "O", "O", "O", "O", "O", "O", "O", "O", "O", "O", "O", "O", "La", "La", "La", "La", "Al", "Al", "Al", "Al", "O", "O", "O", "O", "O", "O", "O", "O", "O", "O", "O", "O", "La", "La", "Al", "Al", "La", "La", "Al", "Al", "O", "O", "O", "O", "O", "O", "O", "O", "Be", "Be", "Be", "Be", "Be", "Be", "Be", "Be", "Be", "Be", "Be", "Be", "Be", "Be", "Be", "Be", "Be", "Be", "Be", "Be", "Be", "Be", "Be", "Be", "Be", "Be", "Be", "Be", "Be", "Be", "Be", "Be", "Be", "Be", "Be", "Be", "Be", "Be", "Be", "Be", "Be", "Be", "Be", "Be", "Be", "Be", "Be", "Be", "Be", "Be", "Be", "Be", "Be", "Be", "Be", "Be", "Be", "Be", "Be", "Be", "Be", "Be", "Be", "Be", "Be", "Be", "Be", "Be", "Be", "Be", "Be", "Be", "Be", "Be", "Be", "Be", "Be", "Be", "Be", "Be"], "positions_angstrom": [[-2.1, -3.542, 5.5], [0.993, -7.912, 5.5], [-4.033, -7.357, 5.5], [-0.94, -11.727, 5.5], [-3.088, -5.456, 6.442], [0.005, -9.826, 6.442], [-3.198, -8.553, 6.59], [-0.106, -12.923, 6.59], [0.142, -6.727, 6.59], [-2.95, -2.358, 6.59], [0.008, -3.283, 6.442], [3.1, -7.653, 6.442], [-4.602, -3.309, 6.476], [-1.509, -7.679, 6.476], [1.528, -5.425, 6.476], [4.621, -9.794, 6.476], [-0.852, -5.405, 7.612], [2.24, -9.774, 7.612], [0.799, -1.192, 7.612], [3.892, -5.561, 7.612], [-2.338, -3.126, 8.087], [0.755, -7.495, 8.087], [-3.719, -7.72, 8.087], [-0.627, -12.09, 8.087], [1.563, -5.452, 9.212], [4.655, -9.821, 9.212], [-1.523, -7.638, 9.212], [-4.616, -3.268, 9.212], [-1.523, -4.365, 9.183], [1.569, -8.734, 9.183], [-4.617, -6.54, 9.183], [-1.524, -10.909, 9.183], [0.078, -3.355, 9.175], [3.17, -7.725, 9.175], [-3.133, -5.365, 9.175], [-0.04, -9.735, 9.175], [0.663, -1.079, 10.459], [3.755, -5.448, 10.459], [-0.791, -5.57, 10.459], [2.301, -9.94, 10.459], [-2.165, -3.263, 10.608], [0.928, -7.633, 10.608], [-3.792, -7.511, 10.608], [-0.699, -11.88, 10.608], [-3.062, -5.442, 11.82], [0.031, -9.815, 11.855], [0.03, -3.264, 11.82], [3.119, -7.632, 11.855], [-3.048, -8.734, 11.889], [0.035, -13.093, 11.88], [0.029, -6.538, 11.88], [-3.07, -2.155, 11.889], [-4.546, -3.345, 11.887], [-1.442, -7.726, 11.885], [1.514, -5.36, 11.887], [4.6, -9.716, 11.885], [-0.865, -5.37, 12.982], [2.215, -9.72, 12.999], [0.829, -1.217, 12.983], [3.936, -5.605, 12.999], [-3.682, -7.732, 13.454], [-0.604, -12.089, 13.496], [-2.335, -3.089, 13.455], [0.764, -7.476, 13.496], [1.543, -5.418, 14.65], [4.71, -9.805, 14.656], [-1.454, -4.433, 14.383], [1.671, -8.849, 14.471], [-1.488, -7.594, 14.655], [-4.589, -3.302, 14.652], [-4.657, -6.454, 14.383], [-1.597, -10.778, 14.471], [0.071, -3.304, 14.417], [3.163, -7.672, 14.529], [-3.085, -5.391, 14.417], [0.008, -9.761, 14.529], [-5.437, -5.376, 15.589], [-2.464, -9.571, 15.56], [-0.695, -5.529, 15.588], [2.521, -10.069, 15.56], [-4.259, -16.778, 17.868], [-1.241, -14.617, 17.879], [0.936, -14.358, 17.14], [-3.038, -18.55, 17.806], [-2.138, -16.578, 17.74], [0.051, -16.368, 17.807], [2.21, -16.175, 17.739], [-1.816, -20.351, 17.879], [-0.848, -18.383, 17.139], [1.316, -18.109, 17.868], [3.497, -17.989, 17.113], [-0.557, -22.048, 17.831], [0.363, -20.111, 17.84], [2.496, -19.894, 17.855], [4.675, -19.669, 17.882], [0.635, -23.811, 17.856], [1.572, -21.831, 17.883], [3.763, -21.604, 17.83], [-0.291, -12.642, 17.841], [-3.421, -14.761, 17.112], [0.881, -13.164, 19.624], [-2.216, -15.362, 19.666], [-0.056, -15.129, 19.637], [2.114, -14.912, 19.62], [-3.135, -17.315, 19.658], [-0.978, -17.089, 19.62], [1.184, -16.871, 19.658], [3.332, -16.654, 19.666], [-1.905, -19.064, 19.637], [0.26, -18.834, 19.624], [2.427, -18.624, 19.679], [4.579, -18.386, 19.638], [-0.669, -20.805, 19.688], [1.496, -20.584, 19.684], [3.655, -20.37, 19.68], [5.826, -20.155, 19.684], [0.572, -22.56, 19.68], [2.75, -22.349, 19.638], [-1.288, -13.384, 19.688], [-4.375, -15.56, 19.679], [-4.284, -16.811, 21.506], [-1.197, -14.627, 21.506], [0.965, -14.408, 21.506], [-3.047, -18.559, 21.506], [-2.122, -16.593, 21.506], [0.04, -16.374, 21.506], [2.202, -16.156, 21.506], [-1.81, -20.307, 21.506], [-0.885, -18.341, 21.506], [1.277, -18.122, 21.506], [3.439, -17.904, 21.506], [-0.573, -22.055, 21.506], [0.352, -20.088, 21.506], [2.514, -19.87, 21.506], [4.676, -19.652, 21.506], [0.664, -23.803, 21.506], [1.589, -21.836, 21.506], [3.751, -21.618, 21.506], [-0.272, -12.66, 21.506], [-3.359, -14.845, 21.506], [0.861, -13.17, 23.291], [-2.226, -15.355, 23.291], [-0.064, -15.136, 23.291], [2.098, -14.918, 23.291], [-3.151, -17.321, 23.291], [-0.989, -17.103, 23.291], [1.173, -16.884, 23.291], [3.335, -16.666, 23.291], [-1.914, -19.069, 23.291], [0.248, -18.85, 23.291], [2.41, -18.632, 23.291], [4.572, -18.414, 23.291], [-0.677, -20.817, 23.291], [1.485, -20.598, 23.291], [3.647, -20.38, 23.291], [5.809, -20.161, 23.291], [0.56, -22.565, 23.291], [2.722, -22.346, 23.291], [-1.301, -13.388, 23.291], [-4.388, -15.573, 23.291]]}, "notes_on_the_results": {"warnings": ["By PET-MAD's energies of known phases, these two would react, by 0.10 eV an atom. This is their contact before any new phase has grown."]}, "run_times": ["search of a film's placings with PET-MAD (160 atoms): 129 s on 16 vCPUs (AMD EPYC).", "r²SCAN+rVV10 relaxation of a slab, 5 runs (80 to 160 atoms): 47 to 569 s each on 16 vCPUs (AMD EPYC, Intel Xeon).", "r²SCAN+rVV10 levels of a slab (160 atoms): 88 s on 16 vCPUs (AMD EPYC)."]}